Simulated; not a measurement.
{"formula": "TiVMo2", "space_group": "F-43m", "property": "Bader charges", "method": {"name": "r²SCAN, with Bader's analysis of the density", "program": "our DFT code", "known_error": "In our tests on over 100 crystals, our DFT code's and VASP's mean charges of an element differed by 0.01 e in the median, and by about 0.3 e at most, in perchlorates, where our DFT code's match a calculation with all the electrons."}, "notes": ["Sites are numbered by element in the order of the structure's list, and are given only where an element's atoms differ by 0.05 e or more.", "A Bader charge is not an oxidation state: in a salt it's usually smaller, and in an alloy it also counts how the atoms share the space.", "Our own script averages the atoms' charges, and gives any maximum of the density on a bond between two like atoms of a non-metal or metalloid to those atoms.", "Electrons between the atoms, as in an electride, count as an atom's unless the density has a maximum there.", "The remaining notes are on the crystal's structure and ground state.", "r²SCAN can give a metal moments that are too large, or that the real one lacks, and can choose the wrong order."], "caution": "The crystal's structure or ground state is in some doubt; see the notes after the results.", "structure": {"cell": {"a": 6.257}, "sites": [["Ti", "4a", 0, 0, 0], ["V", "4c", 0.25, 0.25, 0.25], ["Mo", "4b", 0.5, 0.5, 0.5], ["Mo", "4d", 0.75, 0.75, 0.75]], "relaxed_in": "r²SCAN", "starting_structure": "a calculated one from the Open Quantum Materials Database"}, "values": {"mean_charges_e": {"Ti": 1.1, "V": 0.45, "Mo": -0.78}, "charges_of_unlike_sites_e": {"Mo1": -0.72, "Mo2": -0.83}, "mean_basin_volumes_Å3": {"Ti": 10.5, "V": 12.4, "Mo": 19.2}}, "ground_state": {"method": "r²SCAN", "program": "our DFT code", "energy_above_hull_meV_per_atom": 52, "magnetic_order": "antiferromagnetic"}, "notes_on_the_results": {"notes": ["The remaining notes are on the crystal's structure and ground state.", "In its magnetic order, a distortion strains the crystal by up to 0.4%, which is averaged out in the structure that is given."]}, "run_times": {"this_property": ["Our DFT code, r²SCAN single point with Bader charges (8 atoms, 1,728 k-points, spin-polarised): 67 s on 16 vCPUs (AMD EPYC)."]}}